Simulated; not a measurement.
{"material": "amorphous Ti₆₁Nb₃₉ oxide", "nominal_atomic_percent": {"Nb": 12.21, "O": 68.7, "Ti": 19.09}, "how_its_cells_were_made": "The learned potential PET-MAD-S 1.6 cooled 6 melts of about 99 atoms (starting temperature 3100 to 3700 K) at 68 to 82 K/ps, with its pressure corrected to DFT's, to 45% of their starting temperature, and then to 300 K in a few ps. VASP, in r²SCAN+rVV10 without spin, then relaxed each glass's atoms and volume at 0 K. Springs kept the hot anions from pairing. So fast a quench leaves more disorder than a real glass has, and the composition may really crystallise or unmix.", "cell": "Number 1 of 6. One cell's values scatter about the glass's.", "atoms_in_the_cell": {"Nb": 12, "O": 68, "Ti": 19}, "structure": {"method": "A learned potential's quench, last relaxed in r²SCAN+rVV10 by our DFT code.", "cubic_cell_side_angstrom": 10.761, "positions_angstrom": {"Nb": [[7.21, 9.18, 3.48], [10.65, 4.34, 4.13], [6.1, 7.51, 6.92], [7.68, 1.56, 1.5], [9.85, 0.75, 3.93], [6.32, 4.13, 8.55], [6.12, 5.72, 3.74], [1.05, 8.67, 9.11], [1.96, 10.08, 5.97], [1.45, 3.64, 0.91], [0.72, 2.9, 6.76], [8.43, 2.25, 7.05]], "O": [[6.67, 5.66, 1.95], [5.59, 6.78, 5.33], [2.61, 8.64, 10.17], [4.65, 8.33, 7.69], [10.6, 3.94, 0.01], [10.57, 9.33, 7.2], [5.85, 9.43, 4.72], [9.22, 6.27, 0.95], [4.41, 6.52, 0.64], [8.2, 3.36, 0.96], [5.18, 8.57, 2.43], [8.02, 1.83, 3.65], [3.07, 5.46, 6.04], [3.87, 0.2, 1.87], [6.73, 1.48, 6.0], [3.55, 0.62, 9.48], [7.54, 2.32, 8.89], [7.24, 6.93, 10.3], [9.21, 5.12, 3.37], [4.22, 4.74, 8.91], [1.05, 1.79, 1.28], [0.71, 9.9, 1.68], [5.65, 0.03, 8.18], [2.3, 9.79, 7.94], [6.0, 2.57, 2.32], [10.62, 2.36, 3.66], [6.48, 1.13, 0.15], [8.36, 0.32, 7.85], [1.35, 7.13, 8.16], [1.06, 4.49, 2.55], [2.28, 5.0, 10.47], [3.1, 2.72, 3.41], [9.13, 1.29, 10.66], [4.99, 1.07, 3.97], [1.78, 2.65, 9.74], [6.32, 5.96, 7.91], [0.73, 0.05, 9.73], [5.05, 9.19, 10.43], [10.25, 8.3, 10.08], [8.38, 8.51, 1.82], [7.8, 9.61, 10.0], [7.47, 3.84, 6.96], [1.92, 8.19, 5.79], [6.02, 4.3, 10.5], [2.66, 2.65, 7.54], [5.24, 2.65, 8.05], [3.58, 3.32, 0.96], [2.56, 8.03, 2.1], [4.35, 5.13, 3.57], [6.83, 4.21, 4.42], [7.71, 8.5, 6.9], [9.84, 3.48, 5.83], [9.39, 0.98, 5.81], [1.06, 4.62, 7.66], [0.56, 10.39, 4.5], [8.67, 9.77, 4.55], [8.22, 4.61, 9.43], [10.0, 2.61, 8.22], [1.06, 0.98, 6.88], [4.73, 3.02, 5.52], [10.7, 7.69, 3.22], [2.85, 9.76, 4.13], [9.32, 0.44, 2.09], [0.41, 5.82, 5.2], [7.63, 7.21, 3.83], [3.58, 0.31, 6.24], [6.82, 10.65, 2.43], [1.58, 3.47, 5.21]], "Ti": [[9.0, 9.85, 6.59], [7.65, 5.37, 0.4], [1.34, 8.89, 3.02], [4.2, 1.95, 2.24], [3.44, 4.0, 4.75], [4.24, 4.85, 0.06], [4.05, 8.24, 0.97], [1.65, 6.44, 6.41], [2.05, 1.06, 8.72], [2.46, 4.1, 8.73], [6.38, 2.37, 4.23], [4.5, 10.12, 3.42], [0.03, 0.46, 0.65], [4.16, 9.66, 8.99], [5.0, 1.45, 6.73], [7.08, 0.35, 9.31], [9.17, 3.1, 9.99], [8.5, 8.13, 0.01], [9.18, 6.93, 2.68]]}}, "density": {"method": "The volume that VASP's r²SCAN+rVV10 gave after the learned potential's quench.", "known_error": "It was 4% from the measured density (root mean square) in 45 oxide glasses and dense films.", "g_per_cm3": 4.15}, "thermal_conductivity": {"method": "Calculated by the harmonic theory of Allen and Feldman, in r²SCAN+rVV10 without spin, by our plane-wave PAW DFT code. That relaxed the cell's atoms again at its volume, to 0.003 eV/Å, and found its force constants by perturbation theory, at 500 eV and Γ. They were interpolated to 4×4×4 wavevectors, with the long-ranged forces of the Born charges. A mode's diffusivity sums its couplings to the others by the heat flux, and we gave that sum's delta function a Gaussian's standard deviation of 1.2 meV, which is four spacings of the lower half of the modes. The modes have Bose–Einstein statistics, and the structure is frozen at every temperature. Anharmonicity, the long free paths of sound waves, any electrons' heat and a film's interfaces are left out.", "known_error": "It usually reads low, and it failed its check on films. For about 55 bulk oxide glasses at room temperature, it gave a median 0.8 of the measured value, and 0.65 to 1.1 for eight in ten. About a quarter of those were measured as diffusivities, which we multiplied by our own heat capacities. For 19 oxide and nitride films the median was 0.8 too, but that range was 0.5 to 1.6, and it predicted the changes between one laboratory's films no better than assuming none. In–Zn and In–Ga–Zn oxides read 0.45 to 0.75, and no oxide of Hf or Zr could be checked. Other temperatures are nearly unchecked, and the cold values can be much lower still, as Si₃N₄'s was at 100 K.", "cautions": ["Some of these results are doubtful; see the notes after them."], "at_300_k_w_per_m_k": 0.954, "along_x_y_and_z_at_300_k_w_per_m_k": [0.971, 0.91, 0.981], "by_temperature_w_per_m_k": {"100 K": 0.454, "150 K": 0.645, "200 K": 0.782, "250 K": 0.882, "300 K": 0.954, "400 K": 1.05, "500 K": 1.1, "600 K": 1.13}, "notes_on_the_results": {"cautions": ["In this cell, some interpolated modes away from Γ are imaginary, and are left out."]}}, "dielectric_response": {"method": "Perturbation theory in r²SCAN+rVV10 by our DFT code, on a shifted 2×2×2 mesh, with the ions' part from the harmonic modes at Γ. One soft mode can dominate that part in a cell.", "known_error": "These weren't themselves checked against measurements. In 356 oxide cells both constants were a median 2% above those of a method in VASP, whose static constant erred by about 25% against measured oxides. That one was 1.6 to 1.8 times too high for five of nine films with much La or Zr, and only 0.4 to 0.6 of the four highest measured constants, those of Nb₂O₅, SrTa₂O₆, LaLuO₃ and a bismuth borate.", "electronic_dielectric_constant": 5.14, "static_dielectric_constant": 33.9, "mean_born_charges_e": {"Nb": 6.54, "O": -2.61, "Ti": 5.2}}, "run_times": ["r²SCAN+rVV10 relaxation, perturbation theory with a field and Allen–Feldman sums in our DFT code (99 atoms): 613 s on 16 vCPUs (AMD EPYC)."]}